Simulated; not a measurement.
{"formula": "CsRb2OCl", "space_group": "Amm2", "property": "relaxed structure and formation energy", "method": {"name": "r²SCAN+rVV10", "program": "dft"}, "notes": ["A learned potential took the relaxation's first steps, and DFT finished it. No distortion of lower symmetry was looked for, except any that an order of spins or orbitals brings, so the crystal may be unstable against one.", "The hull is built from a list of measured and predicted phases of these elements, in the same method. Most of those were relaxed by a learned potential and then loosely by DFT, which in a few left the potential's cell as it was.", "A label such as Rb1 counts that element's sites, in the structure's order.", "The formation energy is relative to bcc Cs, bcc Rb, O₂ molecules and Cl₂ molecules.", "Our list of phases has no other structure of this formula, so none was compared."], "caution": "Some of these results are doubtful; see the notes after them.", "values": {"formation_energy_eV_per_atom": -1.57, "energy_above_hull_meV_per_atom": 51, "cohesive_energy_eV_per_atom": 2.89, "band_gap_eV": 0.91, "gap_is_direct": false, "least_direct_gap_eV": 0.92, "density_g_per_cm3": 3.68, "volume_Å3_per_atom": 32.08, "magnetic_order": "none", "dimensions_of_bonding": 3, "is_polar": true, "nearest_neighbours_Å": {"Rb–O": 2.7, "Cs–O": 2.79, "Rb–Cl": 3.35}, "neighbours": {"Cs": "2 O at 2.79 and 2.92 Å (153° apart), 4 Cl (2 at 3.46 and 2 at 4.30 Å), 8 Rb at 3.73 to 4.27 Å and 1 Cs at 3.91 Å [CsO₂Cl₄ octahedron, uneven bonds, angles 79 to 109°]", "Rb1": "2 O at 2.80 Å (162° apart) and 4 Cl (2 at 3.46 and 2 at 3.70 Å) [RbO₂Cl₄ octahedron, angles 79 to 106°]", "Rb2": "2 O at 2.70 Å (134° apart) and 2 Cl at 3.39 Å [RbO₂Cl₂ tetrahedron, angles 103 to 134°]", "Rb3": "2 O at 2.76 Å (171° apart), 3 Cl (1 at 3.35, 1 at 3.54 and 1 at 4.10 Å), 4 Rb (2 at 3.79 and 2 at 4.01 Å) and 4 Cs (2 at 3.89 and 2 at 4.05 Å) [1 more Cl at 4.33 Å]", "O": "4 Rb (1 at 2.70, 2 at 2.76 and 1 at 2.80 Å) and 2 Cs at 2.79 and 2.92 Å", "Cl1": "4 Rb (2 at 3.35 and 2 at 3.70 Å) and 4 Cs at 3.46 Å", "Cl2": "8 Rb (6 at 3.39 to 3.54 and 2 at 4.10 Å) and 4 Cs at 4.30 Å"}, "lowest_mixture_of_other_formulas": [{"formula": "Rb3OCl", "space_group": "Pnma", "share_of_atoms": 0.667, "formation_energy_eV_per_atom": -1.596, "structure_is_from": "the Materials Project"}, {"formula": "Cs3OCl", "space_group": "Pnma", "share_of_atoms": 0.333, "formation_energy_eV_per_atom": -1.672, "structure_is_from": "the Materials Project"}], "energy_above_that_mixture_meV_per_atom": 51}, "structure": {"cell": {"a": 5.51, "b": 10.499, "c": 11.09}, "sites": [["Cs", "4d", 0, 0.1862, 0], ["Rb", "2a", 0, 0, 0.2919], ["Rb", "2a", 0, 0, 0.6577], ["Rb", "4e", 0.5, 0.2455, 0.2612], ["O", "4d", 0, 0.2369, 0.7526], ["Cl", "2b", 0.5, 0, 0.0688], ["Cl", "2b", 0.5, 0, 0.4803]], "relaxed_in": "r²SCAN+rVV10", "before_relaxation": {"source": "a calculated one, made by putting other elements into a structure from the Materials Project or the Crystallography Open Database and relaxing it with the learned potential PET-OMat", "space_group": "Amm2", "cell": {"a": 5.624, "b": 10.851, "c": 11.497}, "sites": [["Cs", "4d", 0, 0.1877, 0], ["Rb", "2a", 0, 0, 0.2983], ["Rb", "2a", 0, 0, 0.6711], ["Rb", "4e", 0.5, 0.2379, 0.2559], ["O", "4d", 0, 0.2387, 0.757], ["Cl", "2b", 0.5, 0, 0.0646], ["Cl", "2b", 0.5, 0, 0.4817]]}}, "notes_on_the_results": {"notes": ["No moments survive from a start with parallel spins.", "The band gap is indirect, from a point near k = (0, 0.46, 0) to Γ. At their nearest, the two edges' k-points lie 0.28 Å⁻¹ apart. The least direct gap lies at Γ. Here k is in the reciprocal axes of the conventional cell.", "At its size, the gap in r²SCAN+rVV10 is typically 20 to 40% too narrow, by our tests, and can be under half the real one."], "on_the_method": {"known_error": "On compounds with a large volume per atom in our tests, it missed measured formation enthalpies by 0.06 eV per atom and volumes by 1.7% on average. Its competing phases and elements may have used any of our builds. Put on one zero, their energies agreed within 0.13 meV per atom in nine of ten, but about one magnetic run in fifty ended in another state."}}, "run_times": {"relaxation_and_ground_state": ["The learned potential PET-MAD, first guess at the structure, which DFT may not use (10 atoms): 13 s on 4 vCPUs (Intel Xeon).", "r²SCAN+rVV10 single point, 2 runs (10 atoms): 21 s (128 k-points) and 29 s (32 k-points, spin-polarised) on 4 vCPUs (Intel Xeon).", "r²SCAN+rVV10 relaxation (10 atoms, 54 k-points, 6 steps): 17 s on 16 vCPUs (Intel Xeon).", "r²SCAN+rVV10 single point with band energies (10 atoms, 64 k-points, bands at 95 k-points): 15 s on 16 vCPUs (Intel Xeon).", "r²SCAN+rVV10 single point with band energies (10 atoms, 64 k-points, bands at 22 k-points): 30 s on 4 vCPUs (Intel Xeon).", "Together these used 15 vCPU-minutes."]}}